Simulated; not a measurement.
{"formula": "TaCl4F", "space_group": "I-4", "property": "Bader charges", "method": {"name": "r²SCAN+rVV10, with Bader's analysis of the density", "program": "our DFT code", "known_error": "In our tests on over 100 crystals, our DFT code's and VASP's mean charges of an element differed by 0.01 e in the median, and by about 0.3 e at most, in perchlorates, where our DFT code's match a calculation with all the electrons."}, "notes": ["A Bader charge is not an oxidation state: in a salt it's usually smaller, and in an alloy it also counts how the atoms share the space.", "Our own script averages the atoms' charges, and gives any maximum of the density on a bond between two like atoms of a non-metal or metalloid to those atoms.", "The values leave out spin–orbit coupling.", "The remaining notes are on the crystal's structure and ground state.", "In a crystal of molecules, the gap in r²SCAN+rVV10 was typically 35 to 45% narrower than by G₀W₀ in our tests."], "caution": "The crystal's structure or ground state is in some doubt; see the notes after the results.", "structure": {"cell": {"a": 12.496, "c": 7.98}, "sites": [["Ta", "8g", 0.0476, 0.227, 0.0314], ["Cl", "8g", 0.042, 0.1701, 0.3066], ["Cl", "8g", 0.0368, 0.2336, 0.743], ["Cl", "8g", 0.0604, 0.6299, 0.0709], ["Cl", "8g", 0.1921, 0.7085, 0.4519], ["F", "8g", 0.0825, 0.8751, 0.0085]], "relaxed_in": "r²SCAN+rVV10", "starting_structure": "a measured one from the Crystallography Open Database"}, "values": {"mean_charges_e": {"Ta": 2.74, "Cl": -0.5, "F": -0.75}, "mean_basin_volumes_Å3": {"Ta": 10.3, "Cl": 31.8, "F": 13.0}}, "ground_state": {"method": "r²SCAN+rVV10", "program": "our DFT code", "energy_above_hull_meV_per_atom": 0, "magnetic_order": "none"}, "notes_on_the_results": {"notes": ["The basins leave out 3% of the cell, where the density is under 0.001 electrons per bohr³.", "The remaining notes are on the crystal's structure and ground state.", "The crystal's relaxation moved far from the starting structure."]}, "run_times": {"this_property": ["Our DFT code, r²SCAN+rVV10 single point with Bader charges (24 atoms, 81 k-points): 30 s on 16 vCPUs (AMD EPYC)."]}}